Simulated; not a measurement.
{"formula": "Li3Ce3InS8", "space_group": "R-3m", "property": "relaxed structure and formation energy", "method": {"name": "r²SCAN", "program": "dft", "known_error": "On compounds other than oxides and halides in our tests, it missed measured formation enthalpies by 0.06 eV per atom and volumes by 1.6% on average. Its competing phases and elements may have used any of our builds. Put on one zero, their energies agreed within 0.13 meV per atom in nine of ten, but about one magnetic run in fifty ended in another state."}, "notes": ["A learned potential took the relaxation's first steps, and DFT finished it. No distortion of lower symmetry was looked for, except any that an order of spins or orbitals brings, so the crystal may be unstable against one.", "The hull is built from a list of measured and predicted phases of these elements, in the same method. Most of those were relaxed by a learned potential and then loosely by DFT, which in a few left the potential's cell as it was.", "The states at the Fermi level are averaged over about 0.1 eV.", "A label such as S1 counts that element's sites, in the structure's order.", "The formation energy is relative to bcc Li, fcc Ce, tetragonal In and orthorhombic S₈.", "Our list of phases has no other structure of this formula, so none was compared.", "r²SCAN leaves the 4f electron of trivalent Ce at the Fermi level, which can make an insulator a metal. A partly filled 4f shell has several states in r²SCAN, and a calculation can end in one that is up to 0.1 eV per atom above the lowest.", "r²SCAN can give a metal moments that are too large, or that the real one lacks, and can choose the wrong order.", "The moment on Ce is the spin alone, without the orbital moment, which opposes the spin and is usually larger."], "caution": "Some of these results are doubtful; see the notes after them.", "structure": {"cell": {"a": 8.01, "c": 18.445}, "sites": [["Li", "9d", 0.5, 0, 0.5], ["Ce", "9e", 0.5, 0, 0], ["In", "3a", 0, 0, 0], ["S", "6c", 0, 0, 0.2483], ["S", "18h", 0.1583, 0.8417, 0.0818]], "relaxed_in": "r²SCAN", "before_relaxation": {"source": "a calculated one from the Alexandria database", "space_group": "R-3m", "cell": {"a": 8.009, "c": 18.454}, "sites": [["Li", "9d", 0.5, 0, 0.5], ["Ce", "9e", 0.5, 0, 0], ["In", "3a", 0, 0, 0], ["S", "6c", 0, 0, 0.2483], ["S", "18h", 0.1593, 0.8407, 0.0823]]}}, "values": {"formation_energy_eV_per_atom": -1.767, "energy_above_hull_meV_per_atom": 72, "cohesive_energy_eV_per_atom": 4.61, "band_gap_eV": 0.0, "states_at_fermi_level_per_eV_per_atom": 0.98, "unenhanced_sommerfeld_coefficient_mJ_per_K2_per_mol_of_atoms": 2.31, "density_g_per_cm3": 3.95, "volume_Å3_per_atom": 22.78, "magnetic_order": "antiferromagnetic", "kind_of_order_is_decided_in_this_method": false, "net_moment_μB_per_formula_unit": 0.0, "dimensions_of_bonding": 3, "is_polar": false, "nearest_neighbours_Å": {"In–S": 2.66, "Li–S": 2.75, "Ce–S": 2.79}, "neighbours": {"Li": "6 S (4 at 2.75 and 2 at 2.76 Å) [LiS₆ octahedron, angles 87 to 93°]", "Ce": "6 S (2 at 2.79 and 4 at 2.81 Å) [CeS₆ octahedron, angles 83 to 97°]", "In": "6 S at 2.66 Å [InS₆ octahedron]", "S1": "3 Li at 2.76 Å and 3 Ce at 2.79 Å", "S2": "1 In at 2.66 Å, 2 Li at 2.75 Å and 2 Ce at 2.81 Å"}, "shortest_distances_of_other_pairs_Å": {"Li–Ce": 3.85, "Li–In": 3.85}, "lowest_mixture_of_other_formulas": [{"formula": "Ce3S5", "space_group": "Pnma", "share_of_atoms": 0.533, "formation_energy_eV_per_atom": -2.314, "structure_is_by_analogy": true}, {"formula": "LiInS2", "space_group": "Pna2_1", "share_of_atoms": 0.267, "formation_energy_eV_per_atom": -1.134, "structure_is_from": "the Materials Project"}, {"formula": "Li2S", "space_group": "Fm-3m", "share_of_atoms": 0.2, "formation_energy_eV_per_atom": -1.511, "structure_is_from": "the Materials Project"}], "energy_above_that_mixture_meV_per_atom": 72}, "notes_on_the_results": {"notes": ["Through its 6 S, Li shares edges with 4 Li, 4 Ce and 2 In, and corners with 6 Ce. Through its 6 S, Ce shares edges with 4 Li, 4 Ce and 2 In, and corners with 6 Li. Through its 6 S, In shares edges with 6 Li and 6 Ce.", "The magnetic order is undecided, since the lowest states are too close to rank with confidence.", "The magnetic order is in doubt, since the runs that ranked the orders may have filled the orbitals differently.", "Any gap is under 0.05 eV. Its Fermi level lies less than 0.1 eV above a gap of about 0.9 eV, with 4 electrons between them for every 30 atoms, and less than 0.1 eV below a gap of about 0.8 eV, with 2 holes between them for every 30 atoms."]}, "run_times": {"relaxation_and_ground_state": ["The learned potential PET-MAD, first guess at the structure, which DFT may not use (15 atoms): 13 s on 4 vCPUs (AMD EPYC).", "r²SCAN single point (15 atoms, 3×3×3 k-mesh, spin-polarised): 64 s on 4 vCPUs (Intel Xeon).", "r²SCAN single point, 5 runs (spin-polarised): from 36 s (15 atoms, 5×5×5 k-mesh, light settings) to 70 s (15 atoms, 7×7×7 k-mesh) on 16 vCPUs (Intel Xeon), summing to 4.0 min.", "r²SCAN relaxation (15 atoms, 5×5×5 k-mesh, spin-polarised, 6 steps): 2.2 min on 16 vCPUs (Intel Xeon).", "r²SCAN single point (15 atoms, 5×5×5 k-mesh, light settings): 13 s on 4 vCPUs (Intel Xeon).", "r²SCAN single point, 6 runs (spin-polarised): from 18 s (15 atoms, 5×5×5 k-mesh, light settings) to 5.0 min (30 atoms, 160 k-points) on 16 vCPUs (Intel Xeon), summing to 9.9 min.", "r²SCAN relaxation, 2 runs (spin-polarised, 4 steps): 63 s (30 atoms, 160 k-points) and 75 s (15 atoms, 320 k-points) on 16 vCPUs.", "r²SCAN single point with band energies (30 atoms, 160 k-points, bands at 128 k-points, spin-polarised): 15 min on 16 vCPUs (Intel Xeon).", "Together these used 9.1 vCPU-hours."]}}